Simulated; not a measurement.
{"formula": "Y2CoRhGa", "space_group": "Imm2", "property": "electric field gradients and quadrupole couplings", "method": {"name": "r²SCAN", "program": "dft", "known_error": "In our tests on 74 crystals, none a known magnet or with a U, 83 quadrupole couplings lay typically 10% from the measured ones, but small ones can be far off, and in four salts with nearly degenerate d orbitals Fe's Mössbauer splittings were mostly 1.6 to 3 times too large."}, "notes": ["The gradients are for atoms at rest. Vzz is the tensor's principal value of largest size. A coupling is the size of eQVzz/h, for the isotope's tabulated quadrupole moment Q (Stone, IAEA, INDC(NDS)-0833, 2021).", "The gradients are those of the magnetic state, whose order, uneven filling of the orbitals or slight distortion can give a site a gradient or an asymmetry that the structure's symmetry forbids. Where it makes a site's atoms differ, the largest is given. An NQR line leaves out the hyperfine field of that order, which would split it.", "The remaining notes are on the crystal's structure and ground state.", "r²SCAN puts the magnetic metals Cr, Fe and Co too low in energy beside many of their compounds, so one that has been made can seem unstable, most of all where that element is among its competing phases.", "r²SCAN can give a metal moments that are too large, or that the real one lacks, and can choose the wrong order."], "caution": "Some of these results are doubtful; see the notes after them.", "structure": {"cell": {"a": 4.196, "b": 8.341, "c": 5.507}, "sites": [["Y", "4d", 0, 0.2928, 0], ["Co", "2a", 0, 0, 0.2662], ["Rh", "2a", 0, 0, 0.7133], ["Ga", "2b", 0, 0.5, 0.5118]], "relaxed_in": "r²SCAN", "starting_structure": "a calculated one from the Open Quantum Materials Database"}, "values": {"sites": {"Y": {"Vzz_1e21_V_per_m2": -5.45, "asymmetry": 0.9}, "Co": {"Vzz_1e21_V_per_m2": 2.8, "asymmetry": 0.54, "isotope": "59Co", "quadrupole_coupling_size_MHz": 28.4, "highest_NQR_line_MHz": 5.9}, "Rh": {"Vzz_1e21_V_per_m2": -9.4, "asymmetry": 0.91}, "Ga": {"Vzz_1e21_V_per_m2": -7.45, "asymmetry": 0.92, "Vzz_axis": "along a", "isotope": "69Ga", "quadrupole_coupling_size_MHz": 30.8, "highest_NQR_line_MHz": 17.4}}}, "ground_state": {"method": "r²SCAN", "program": "dft", "energy_above_hull_meV_per_atom": 67, "magnetic_order": "ferromagnetic"}, "notes_on_the_results": {"notes": ["By Löwdin's projections, Ga's p orbital along the axis of Vzz holds 0.93 electrons, and the two across it 0.84 each on average. These counts move charge from anions to cations, so they compare only between sites with like neighbours, and to about 0.03 electron. In our tests an imbalance of under 0.2 electron followed the gradient poorly.", "At Y, Co and Rh, a coarser mesh of k-points may change the gradient by up to a quarter, or by 0.04 × 10²¹ V/m² where it is small.", "Where the asymmetry is near 1, Vzz's sign and axis say little."]}, "run_times": {"this_property": ["r²SCAN single point with electric field gradients, 2 runs (5 atoms, spin-polarised): 75 s (1,944 k-points) and 2.4 min (4,000 k-points) on 16 vCPUs (AMD EPYC).", "r²SCAN single point (5 atoms, 1,152 k-points, spin-polarised): 2.9 min on 4 vCPUs (AMD EPYC).", "Together these used 69 vCPU-minutes."]}}